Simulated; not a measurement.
{"formula": "Hf2Ni2InSb", "space_group": "Pm", "property": "Bader charges", "method": {"name": "r²SCAN, with Bader's analysis of the density", "program": "our DFT code", "known_error": "In our tests on over 100 crystals, our DFT code's and VASP's mean charges of an element differed by 0.01 e in the median, and by about 0.3 e at most, in perchlorates, where our DFT code's match a calculation with all the electrons."}, "notes": ["Sites are numbered by element in the order of the structure's list, and are given only where an element's atoms differ by 0.05 e or more.", "A Bader charge is not an oxidation state: in a salt it's usually smaller, and in an alloy it also counts how the atoms share the space.", "Our own script averages the atoms' charges, and gives any maximum of the density on a bond between two like atoms of a non-metal or metalloid to those atoms.", "The values leave out spin–orbit coupling.", "The remaining notes are on the crystal's structure and ground state.", "In an intermetallic compound, boride, carbide or silicide of a transition metal, the gap in r²SCAN can be too wide as well as too narrow."], "caution": "The crystal's structure or ground state is in some doubt; see the notes after the results.", "structure": {"cell": {"a": 10.521, "b": 4.301, "c": 10.521, "beta": 109.49}, "sites": [["Hf", "1a", 0, 0, 0], ["Hf", "1a", 0.2446, 0, 0.7415], ["Hf", "1a", 0.491, 0, 0.5072], ["Hf", "1a", 0.7457, 0, 0.2526], ["Hf", "1b", 0.1227, 0.5, 0.3796], ["Hf", "1b", 0.366, 0.5, 0.1286], ["Hf", "1b", 0.625, 0.5, 0.871], ["Hf", "1b", 0.8679, 0.5, 0.6229], ["Ni", "1a", 0.2465, 0, 0.9958], ["Ni", "1a", 0.4987, 0, 0.757], ["Ni", "1a", 0.7373, 0, 0.4931], ["Ni", "1a", 0.9879, 0, 0.2439], ["Ni", "1b", 0.1187, 0.5, 0.627], ["Ni", "1b", 0.3724, 0.5, 0.3759], ["Ni", "1b", 0.6206, 0.5, 0.1267], ["Ni", "1b", 0.8796, 0.5, 0.8807], ["In", "1a", 0.2443, 0, 0.2522], ["In", "1a", 0.7492, 0, 0.7504], ["In", "1a", 0.9925, 0, 0.4992], ["In", "1b", 0.3716, 0.5, 0.6286], ["Sb", "1a", 0.4949, 0, 0.9987], ["Sb", "1b", 0.1225, 0.5, 0.871], ["Sb", "1b", 0.6156, 0.5, 0.3763], ["Sb", "1b", 0.8718, 0.5, 0.1249]], "relaxed_in": "r²SCAN", "starting_structure": "a calculated one from the Open Quantum Materials Database"}, "values": {"mean_charges_e": {"Hf": 1.58, "Ni": -1.15, "In": -0.3, "Sb": -0.56}, "charges_of_unlike_sites_e": {"Ni1": -1.05, "Ni2": -1.27, "Ni3": -1.15, "Ni4": -1.14, "Ni5": -1.27, "Ni6": -1.26, "Ni7": -0.93, "Ni8": -1.16}, "mean_basin_volumes_Å3": {"Hf": 15.2, "Ni": 17.0, "In": 22.3, "Sb": 25.5}}, "ground_state": {"method": "r²SCAN", "program": "our DFT code", "energy_above_hull_meV_per_atom": 20, "magnetic_order": "none"}, "notes_on_the_results": {"notes": ["The remaining notes are on the crystal's structure and ground state.", "The crystal lies 20 meV per atom above another structure of this formula, one from OQMD in space group I-42d.", "The ground state's band edges weren't searched for again with spin–orbit coupling, so its gap with that may be too wide."]}, "run_times": {"this_property": ["Our DFT code, r²SCAN single point with Bader charges (24 atoms, 84 k-points): 1.9 min on 16 vCPUs (Intel Xeon)."]}}